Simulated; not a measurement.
{"formula": "LaTa2Co9", "space_group": "R-3m", "property": "electric field gradients and quadrupole couplings", "method": {"name": "r²SCAN", "program": "dft", "known_error": "In our tests on 74 crystals, none a known magnet or with a U, 83 quadrupole couplings lay typically 10% from the measured ones, but small ones can be far off, and in four salts with nearly degenerate d orbitals Fe's Mössbauer splittings were mostly 1.6 to 3 times too large."}, "notes": ["The gradients are for atoms at rest. Vzz is the tensor's principal value of largest size. A coupling is the size of eQVzz/h, for the isotope's tabulated quadrupole moment Q (Stone, IAEA, INDC(NDS)-0833, 2021). A site's number counts its element's sites in the structure's order.", "Spin–orbit coupling is left out, which can move the gradients at and beside Ta. In our tests it moved some heavy elements' by next to nothing, and Bi's in Bi₂Se₃ by over half.", "The remaining notes are on the crystal's structure and ground state.", "r²SCAN puts the magnetic metals Cr, Fe and Co too low in energy beside many of their compounds, so one that has been made can seem unstable, most of all where that element is among its competing phases.", "r²SCAN can give a metal moments that are too large, or that the real one lacks, and can choose the wrong order."], "caution": "Some of these results are doubtful; see the notes after them.", "structure": {"cell": {"a": 4.84, "c": 23.833}, "sites": [["La", "3a", 0, 0, 0], ["Ta", "6c", 0, 0, 0.1456], ["Co", "3b", 0, 0, 0.5], ["Co", "6c", 0, 0, 0.331], ["Co", "18h", 0.1654, 0.8346, 0.2463]], "relaxed_in": "r²SCAN", "starting_structure": "a guess, made by putting other elements into a known structure and scaling its cell"}, "values": {"sites": {"La": {"Vzz_1e21_V_per_m2": -4.91, "asymmetry": 0.0, "isotope": "139La", "quadrupole_coupling_size_MHz": 24.5, "highest_NQR_line_MHz": 5.24}, "Ta": {"Vzz_1e21_V_per_m2": 13.1, "asymmetry": 0.0, "isotope": "181Ta", "quadrupole_coupling_size_MHz": 1002, "highest_NQR_line_MHz": 215}, "Co1": {"Vzz_1e21_V_per_m2": -2.31, "asymmetry": 0.0, "Vzz_axis": "along c", "isotope": "59Co", "quadrupole_coupling_size_MHz": 23.4, "highest_NQR_line_MHz": 5.02}, "Co2": {"Vzz_1e21_V_per_m2": -4.85, "asymmetry": 0.0, "Vzz_axis": "along c", "isotope": "59Co", "quadrupole_coupling_size_MHz": 49.2, "highest_NQR_line_MHz": 10.5}, "Co3": {"Vzz_1e21_V_per_m2": -4.46, "asymmetry": 0.71, "Vzz_axis": "at 40° to its shortest bond (to Co)", "isotope": "59Co", "quadrupole_coupling_size_MHz": 45.3, "highest_NQR_line_MHz": 9.19}}}, "ground_state": {"method": "r²SCAN", "program": "dft", "energy_above_hull_meV_per_atom": 105, "magnetic_order": "antiferromagnetic", "kind_of_order_is_decided_in_this_method": false}, "notes_on_the_results": {"notes": ["By Löwdin's projections, Co1's d orbitals hold 7.80 electrons, and dxy + dx²−y² − (dxz + dyz)/2 − dz² is −0.01, with z along the axis of Vzz; Co2's d orbitals hold 7.80 electrons, and dxy + dx²−y² − (dxz + dyz)/2 − dz² is +0.08, with z along the axis of Vzz; Co3's d orbitals hold 7.75 electrons, and dxy + dx²−y² − (dxz + dyz)/2 − dz² is +0.01, with z along the axis of Vzz. These counts move charge from anions to cations, so they compare only between sites with like neighbours, and to about 0.03 electron. A positive imbalance makes Vzz more positive, but uneven p orbitals, which aren't counted, often outweigh it.", "At La and Ta, a coarser mesh of k-points may change the gradient by up to a quarter, or by 0.04 × 10²¹ V/m² where it is small.", "The gradients are those of the magnetic state, whose order, uneven filling of the orbitals or slight distortion can give a site a gradient or an asymmetry that the structure's symmetry forbids. Where it makes a site's atoms differ, the largest is given. Vzz runs from −4.85 to −2.18 at Co2, from −4.46 to −2.67 at Co3 and from +11.1 to +13.1 at Ta. An NQR line leaves out the hyperfine field of that order, which would split it.", "The remaining notes are on the crystal's structure and ground state.", "The magnetic order is undecided, since the lowest states are too close to rank with confidence.", "In its magnetic order, a distortion shifts atoms by up to 0.04 Å, which is averaged out in the structure that is given."]}, "run_times": {"this_property": ["r²SCAN single point with electric field gradients, 2 runs (24 atoms, spin-polarised): 9.6 min (338 k-points) and 11 min (675 k-points) on 16 vCPUs (Intel Xeon).", "r²SCAN single point (24 atoms, 392 k-points, spin-polarised): 2.6 min on 16 vCPUs (AMD EPYC).", "Together these used 6.1 vCPU-hours."]}}